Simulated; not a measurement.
{"formula": "Zr2SiAsSe2", "space_group": "P-4m2", "property": "orbital make-up of the electronic states", "method": {"name": "r²SCAN+rVV10, with Löwdin's projections of the states", "program": "our DFT code", "known_error": "In our tests on 61 crystals, our DFT code and VASP agreed within 0.05 eV on a centre and 1 point on a share nine times in ten, but another choice of orbitals often changes a share by 10 to 60% of itself, and typically moves a centre by 0.1 eV, or by 0.3 for an early metal's d and 0.7 for a metal's p."}, "notes": ["Our DFT code projects the states on free atoms' orbitals, made orthogonal by Löwdin's method, and our own script averages over energy, so counts and shares are approximate.", "A shell's centre is the mean energy of the middle 80% of its filled states, over all its element's atoms, and its marks are the means around their 10% and 90% points. Its count includes its share of the bonds, so a formally empty shell has one too.", "Energies are from the Fermi level, and states are counted down to −17 eV. A shell may have gaps between its marks, so its centre is a mean and needn't be a level. Weight in a distant band can pull a mark far out, and the centre too.", "Densities of states are of both spins, and are converged to about 5%, except beside narrow peaks and in dips. Those at the Fermi level are averaged over about 0.1 eV, so beside a steep edge they take in its tail.", "The rest of the states lies in shells that aren't named, such as most elements' outer s, or in no orbital, as between the atoms. Most metals' empty p shells aren't projected on, so their neighbours' counts and shares take in part of that weight.", "These states are calculated without spin–orbit coupling, which would split Se 4p."], "caution": "The crystal's structure or ground state is in some doubt; see the notes after the results.", "structure": {"cell": {"a": 3.703, "c": 8.283}, "sites": [["Zr", "2g", 0, 0.5, 0.2538], ["Si", "1a", 0, 0, 0], ["As", "1b", 0.5, 0.5, 0], ["Se", "2g", 0, 0.5, 0.6235]], "relaxed_in": "r²SCAN+rVV10", "starting_structure": "a calculated one, made by putting other elements into a structure from the Materials Project or the Crystallography Open Database and relaxing it with the learned potential PET-OMat"}, "values": {"filled_shells": {"Zr 4d": {"electrons_per_atom": 3.0, "centre_eV": -3.79, "lower_mark_eV": null, "upper_mark_eV": -1.0}, "Si 3p": {"electrons_per_atom": 2.7, "centre_eV": null, "lower_mark_eV": null, "upper_mark_eV": -1.5}, "As 4s": {"electrons_per_atom": 1.5, "centre_eV": -12.24, "lower_mark_eV": -13.9, "upper_mark_eV": -5.9}, "As 4p": {"electrons_per_atom": 3.5, "centre_eV": -4.85, "lower_mark_eV": null, "upper_mark_eV": -2.3}, "Se 4p": {"electrons_per_atom": 4.5, "centre_eV": -4.4, "lower_mark_eV": -6.4, "upper_mark_eV": -2.4}}, "states_at_the_fermi_level_per_eV_per_atom": 0.32, "mean_states_per_eV_per_atom_in_ranges_from_the_fermi_level": {"−1.5 to 0 eV": 0.18, "−0.3 to 0 eV": 0.27, "0 to 0.3 eV": 0.3, "0 to 1.5 eV": 0.58}, "shares_at_the_fermi_level_percent": {"Zr 4d": 62, "Se 4p": 11, "Si 3p": 7, "As 4p": 5, "As 4s": 3, "the rest": 11}, "states_at_the_fermi_level_per_eV_per_atom_of_its_element": {"Zr 4d": 0.59, "Si 3p": 0.14, "As 4s": 0.054, "As 4p": 0.1, "Se 4p": 0.1}}, "ground_state": {"method": "r²SCAN+rVV10", "program": "our DFT code", "energy_above_hull_meV_per_atom": 41, "magnetic_order": "none"}, "notes_on_the_results": {"notes": ["Part of Si 3p lies far down, among the s bands, which pull its lower mark down to −10.6 eV, and can pull its centre too, which comes out at −4.21 eV, so neither is given as a value.", "Part of Zr 4d lies far down, among the s bands, which pull its lower mark down to −9.3 eV, so that isn't given as a value.", "Part of As 4p lies far down, among the s bands, which pull its lower mark down to −8.8 eV, so that isn't given as a value.", "Within 1.5 eV of the Fermi level the density of states, per eV and atom and averaged over about 0.1 eV, is highest (1.00) at +1.45 eV. Within 1.5 eV of the Fermi level it is lowest (0.014) at −0.85 eV.", "The remaining notes are on the crystal's structure and ground state.", "The crystal's relaxation moved far from the starting structure.", "The crystal's strongest bonds, judged by their lengths, formed layers before its relaxation, and now form a three-dimensional network."]}, "run_times": {"this_property": ["Our DFT code, r²SCAN+rVV10 single point with density of states (6 atoms, 500 k-points, 2,592-point k-mesh for the density of states): 12 s on 16 vCPUs (AMD EPYC)."]}}